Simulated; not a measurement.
{"material": "A monolayer of Ga₂S₃, of α-In₂Se₃'s type", "series": ["A monolayer of Ga₂S₃: the biaxial strain changes", "Monolayers of α-In₂Se₃'s type, with X and Ga: the element X changes", "Monolayers of α-In₂Se₃'s type, with S and X: the element X changes", "Monolayers of α-In₂Se₃'s type, with S–X–S–Ga–S from the bottom: the element X changes", "Monolayers of α-In₂Se₃'s type, with S–Ga–X–Ga–S from the bottom: the element X changes", "Monolayers of α-In₂Se₃'s type, with S–Ga–S–X–S from the bottom: the element X changes", "Monolayers of α-In₂Se₃'s type, with S–Ga–S–Ga–X from the bottom: the element X changes"], "method": "Plane-wave PAW DFT in VASP, with static nuclei and a dipole correction, for a free-standing layer. It's relaxed in r²SCAN+rVV10 at 600 eV and 9×9 k-points, and everything is relaxed again in each of r²SCAN, PBEsol and LDA. The polar form's lattice is relaxed. HSE06 gives single points on the r²SCAN+rVV10 structures, at 350 eV and 9×9 k-points. Levels are generalised Kohn–Sham ones, on the mesh and the lines of symmetry, or for HSE06 on its mesh and at the main method's edges and valleys. Spin–orbit coupling is left out unless it's named, and starts with spin were tried in r²SCAN+rVV10. The layer's type of structure is assumed, and it may never have been made in that form. The polar form is tested by shaking it and relaxing it again without symmetry, in one cell. A reversal is the same in every cell, on the polar form's lattice. Its path is a climbing-image elastic band without symmetry, by way of the lowest of several forms that lie midway between the polarities. Any other of those that lies under that band's top gets a band too, and the lowest top, to within 1%, is the barrier. It's tested for a lower way beside it, by its curvatures or, if it's a midway form, by a shake. HSE06's barrier is only the highest of its energies at the summits and wells of r²SCAN+rVV10's path, and not its own saddle's. Real layers switch by nuclei and moving walls, so the barrier gives no coercive field or Curie temperature. The FFT grids are set by hand, so that compared runs share them, and VASP warns wherever one is under its accurate size.", "definitions": "The cell is hexagonal, with 5 atoms. In the polar form the planes are stacked as AbBcA from the bottom, so that the lower metal is fourfold and the upper one sixfold, and reversal swaps those. The polar shift is the middle anion's height over the metals' mean. A metal counts as sixfold if its second distance to that anion is under 1.38 times its first, unless both metals' are over 1.3 times and they have slid over 0.3 of the lattice constant from the stacking AbCaB. The potential's step is the electrostatic potential in the vacuum above less that below, and so is positive where the dipole points up. An electron's vacuum level is that much higher below than above. The polarisation is the dipole per area, which is ε₀ times the step. The barrier is the top of the path over the polar form, with that form's lattice held.", "known_errors": ["Against measurements, r²SCAN+rVV10's mean absolute error, as a share of their mean, is 0.4% for lattice constants (16 values; 8% in changes between like cases, with 15 of 16 the right way; mark met); 21% for polar displacements in the types of NbOI₂ and CuInP₂S₆ (8 values, mostly too low; 33% in changes between like cases, with 5 of 5 the right way; mark missed); 5% for the metals' pairing in NbOI₂'s type (3 values, mostly too high; 16% in changes between like cases, with 3 of 3 the right way; mark met); and it's right on whether one cell is polar, antipolar or centred for 17 of 17 compounds (mark met). The marks are our own, and were set beforehand. Nearly all those measurements are of bulk crystals, and some at room temperature. They don't include the lattices of SnS, SnSe, GeS or GeSe, on which the methods differ far more.", "Polarisations and barriers weren't checked against measurements. In an early sample of these monolayers, r²SCAN+rVV10's barriers differ from the RPA's by 4.6% (4 cases, mostly above, and 8% at worst). A barrier depends steeply on the lattice. Repeats with other shakes and four times the search found no lower form, and moved the relaxed barriers by up to 0.2 meV a cell in SnS, GeSe and In₂Se₃, and 2.5 meV (0.9%) in CuInP₂S₆.", "In an early sample, Quantum ESPRESSO differs from VASP by 0.1% (2 cases, mostly below, and 0.8% at worst) in the polarisation, and 3.0% (2 cases, and 47% at worst) in the barrier. Each such percentage is the sum of the differences' sizes over the sum of the values'. A later case can differ by more than the sample's worst.", "Band edges and gaps weren't checked against measurements. These methods' gaps, HSE06's included, are usually under a free layer's quasiparticle gap."], "verdict": {"r²SCAN+rVV10": "The polar form is a local minimum.", "r²SCAN": "The polar form is a local minimum.", "PBEsol": "The polar form is a local minimum.", "LDA": "The polar form is a local minimum.", "methods_agree_on_whether_it_has_a_stable_polar_form": "yes"}, "form_relaxed_from_a_polar_start": {"r²SCAN+rVV10": {"lattice_A": [3.593], "thickness_A": 5.91, "polar_shift_A": 0.323}, "r²SCAN": {"lattice_A": [3.608], "thickness_A": 5.9, "polar_shift_A": 0.323}, "PBEsol": {"lattice_A": [3.587], "thickness_A": 5.91, "polar_shift_A": 0.335}, "LDA": {"lattice_A": [3.555], "thickness_A": 5.88, "polar_shift_A": 0.335}, "r²SCAN+rVV10_bonds_A": ["Ga: 1 S at 2.19, 3 S at 2.32", "Ga: 3 S at 2.36, 3 S at 2.59"], "polarisation_pC_per_m": {"r²SCAN+rVV10": -14.13, "r²SCAN": -13.96, "PBEsol": -13.09, "LDA": -13.41, "HSE06": -14.72}, "potential's_step_V": {"r²SCAN+rVV10": -1.596, "r²SCAN": -1.577, "PBEsol": -1.478, "LDA": -1.515, "HSE06": -1.663}, "gap_eV": {"r²SCAN+rVV10": 2.18, "r²SCAN": 2.205, "PBEsol": 1.75, "PBEsol with spin–orbit coupling": 1.75, "LDA": 1.687, "HSE06": 2.755}, "valence_and_conduction_edges_against_the_vacuum_above_eV": {"r²SCAN+rVV10": [-7.158, -4.978], "r²SCAN": [-7.156, -4.951], "PBEsol": [-6.783, -5.033], "PBEsol with spin–orbit coupling": [-6.782, -5.032], "LDA": [-6.926, -5.239], "HSE06": [-7.505, -4.75]}, "their_places": {"r²SCAN+rVV10": ["0.31 of the way from Γ to M", "M"], "PBEsol with spin–orbit coupling": ["0.31 of the way from Γ to M", "Γ"], "HSE06": ["0.31 of the way from Γ to M", "M"]}}, "other_forms'_energies_on_that_lattice_meV_per_cell": {"with sixfold metals and the middle anion centred (AbCaB)": {"r²SCAN+rVV10": 437.73, "r²SCAN": 489.74, "PBEsol": 339.54, "LDA": 324.22, "HSE06": 488.29}, "with both metals fourfold": {"r²SCAN+rVV10": 92.14, "r²SCAN": 75.21, "PBEsol": 119.91}, "polar, but stacked as AbBaC": {"r²SCAN+rVV10": 5.51, "r²SCAN": 5.07, "PBEsol": 7.15, "LDA": 8.45}, "with sixfold metals and the middle anion off-centre": {"LDA": 127.86}}, "other_forms'_energies_on_their_own_lattices_meV_per_cell": {"with sixfold metals and the middle anion centred (AbCaB)": {"r²SCAN+rVV10": 392.55, "r²SCAN": 442.23, "PBEsol": 294.95, "LDA": 282.2}, "with both metals fourfold": {"r²SCAN+rVV10": 80.46, "r²SCAN": 62.06, "PBEsol": 112.49, "LDA": 123.86}, "polar, but stacked as AbBaC": {"r²SCAN+rVV10": 5.47, "r²SCAN": 5.03, "PBEsol": 7.07, "LDA": 8.36}, "with sixfold metals and the middle anion off-centre": {"PBEsol": 126.02, "LDA": 118.28}}, "reversal_with_the_lattice_held": {"barrier_meV_per_cell": {"r²SCAN+rVV10": 92.32, "r²SCAN": 75.21, "PBEsol": 119.91, "LDA": 127.86, "HSE06": 75.04}, "methods_agree_that_the_top_is_above_the_polar_form": "yes", "route": {"r²SCAN+rVV10": "By the form with both metals fourfold, which is its top to within 0.5 meV.", "r²SCAN": "By the form with both metals fourfold, which is its top to within 0.5 meV.", "PBEsol": "By the form with both metals fourfold, which is its top to within 0.5 meV.", "LDA": "By the form with sixfold metals and the middle anion off-centre, which is its top to within 0.5 meV."}, "r²SCAN+rVV10_path": {"note": "The second half is the first one's image.", "distance_over_all_atoms_A": [0.0, 0.3, 0.6, 0.89, 1.18, 1.46, 1.73, 2.01], "energy_meV_per_cell": [0.0, 8.0, 24.7, 49.5, 72.5, 87.0, 92.3, 92.1], "polar_shift_A": [0.32, 0.32, 0.29, 0.25, 0.19, 0.13, 0.07, 0.0], "potential's_step_V": [-1.6, -1.59, -1.43, -1.22, -0.92, -0.59, -0.27, 0.0], "bonds_at_the_top_A": ["Ga: 1 S at 2.20, 1 S at 2.30, 2 S at 2.34, 1 S at 3.39", "Ga: 1 S at 2.23, 1 S at 2.30, 1 S at 2.34, 1 S at 2.37, 1 S at 3.11, 1 S at 3.40"], "largest_force_left_at_the_top_eV_per_A": 0.061}}, "other_forms_in_larger_cells": {"search": "The learned potential PET-MAD relaxed 96 shaken starts in cells of 1×1, 2×1, 1×2, 3×1 and 2×2, on the polar form's lattice. r²SCAN+rVV10 then roughly relaxed its lowest other forms, which can lead back to one that is listed above.", "r²SCAN+rVV10": [{"cell": "2×1", "energy_over_the_polar_form_meV_per_cell": 94.0, "space_group_within_0.1_A": "C2", "size_of_its_step_V": 0.0, "thickness_A": 6.11}, {"cell": "1×1", "energy_over_the_polar_form_meV_per_cell": 0.0, "space_group_within_0.1_A": "P3m1", "size_of_its_step_V": 1.6, "thickness_A": 5.91}]}, "r²SCAN+rVV10_structure_relaxed_from_a_polar_start": {"cell_A": [[3.1116, -1.7965, 0.0], [3.1116, 1.7965, 0.0], [0.0, 0.0, 20.0]], "fractional_positions": {"S": "0.0000 0.0000 0.3523; 0.3333 0.3333 0.5140; 0.0000 0.0000 0.6477", "Ga": "0.3333 0.3333 0.4045; 0.6667 0.6667 0.5912"}}, "run_times": ["r²SCAN+rVV10 relaxation in VASP, 6 runs (5 atoms): 138 to 528 s each on 8 vCPUs (AMD EPYC, Intel Xeon).", "r²SCAN+rVV10 single point and bands in VASP (5 atoms): 938 s on 16 vCPUs (AMD EPYC).", "r²SCAN+rVV10 relaxation in VASP, 11 runs (5 atoms): 450 to 1,890 s each on 16 vCPUs (AMD EPYC, Intel Xeon).", "r²SCAN+rVV10 elastic band in VASP (5 atoms): 1,609 s on 32 vCPUs (AMD EPYC).", "r²SCAN relaxation in VASP, 5 runs (5 atoms): 73 to 320 s each on 8 vCPUs (AMD EPYC).", "r²SCAN single point and bands in VASP (5 atoms): 119 s on 16 vCPUs (AMD EPYC).", "r²SCAN relaxation in VASP, 8 runs (5 atoms): 377 to 1,240 s each on 16 vCPUs (AMD EPYC, Intel Xeon).", "r²SCAN elastic band in VASP (5 atoms): 1,159 s on 32 vCPUs (Intel Xeon).", "PBEsol relaxation in VASP, 13 runs (5 atoms): 34 to 651 s each on 8 vCPUs (AMD EPYC, Intel Xeon).", "PBEsol single point and bands in VASP (5 atoms): 59 s on 8 vCPUs (AMD EPYC).", "PBEsol single point and bands with spin–orbit coupling in VASP (5 atoms): 300 s on 16 vCPUs (AMD EPYC).", "PBEsol elastic band in VASP (5 atoms): 847 s on 32 vCPUs (Intel Xeon).", "LDA relaxation in VASP, 13 runs (5 atoms): 47 to 733 s each on 8 vCPUs (AMD EPYC, Intel Xeon).", "LDA single point and bands in VASP (5 atoms): 166 s on 8 vCPUs (AMD EPYC).", "LDA elastic band in VASP (5 atoms): 296 s on 32 vCPUs (AMD EPYC).", "HSE06 single point in VASP, 4 runs (5 atoms): 420 to 2,775 s each on 32 vCPUs (AMD EPYC, Intel Xeon).", "r²SCAN+rVV10 single points with spin in VASP (5 atoms): 457 s on 16 vCPUs (Intel Xeon).", "r²SCAN+rVV10 single points with spin in VASP (5 atoms): 449 s on 8 vCPUs (AMD EPYC).", "a search for other forms with the learned potential PET-MAD (20 atoms): 174 s on 16 vCPUs (AMD EPYC).", "r²SCAN+rVV10 relaxation in VASP (10 atoms): 512 s on 32 vCPUs (Intel Xeon).", "r²SCAN+rVV10 single points in VASP (10 atoms): 565 s on 16 vCPUs (AMD EPYC).", "r²SCAN+rVV10 single points in VASP (5 atoms): 891 s on 8 vCPUs (AMD EPYC)."]}